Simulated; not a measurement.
{"formula": "Bi2CuMnO6", "space_group": "C2/m", "property": "altermagnetism and spin splitting", "method": {"name": "r²SCAN+U (U = 3 eV on Cu and 1.7 eV on Mn)", "program": "dft", "known_error": "Its classing of a given order agreed with a second analysis for all 137 antiferromagnets in our tests, so it is as sure as the calculated order and structure."}, "notes": ["These values belong to the calculated collinear order, which may well not be the real one, and another order would have others.", "In the calculated order, spins are opposed in half of the Cu–Mn pairs at 3.68 Å and in half at 4.51 Å. The real crystal's pattern can be another.", "The values leave out spin–orbit coupling.", "The remaining notes are on the crystal's structure and ground state.", "In our tests on ten oxides and oxychlorides of divalent Cu, the gap in r²SCAN with a U missed measured ones by 0.4 eV on average, and was from 1.0 too narrow to 0.4 too wide.", "r²SCAN+U can choose the wrong magnetic order, or give one to a crystal that really has none.", "Where Cu is beyond divalent, the gap and the moments can be false: r²SCAN with a U gave both to LaCuO₃, whose films are paramagnetic metals (Wang et al., arXiv:2504.07369, 2025)."], "values": {"is_altermagnet": false, "largest_spin_moment_within_a_sphere_μB": 2.6}, "structure": {"cell": {"a": 9.879, "b": 5.294, "c": 5.118, "beta": 114.85}, "sites": [["Bi", "4i", 0.2485, 0, 0.7277], ["Cu", "2a", 0, 0, 0], ["Mn", "2d", 0, 0.5, 0.5], ["O", "4i", 0.3056, 0, 0.2037], ["O", "8j", 0.0709, 0.2546, 0.3074]], "relaxed_in": "r²SCAN+U (U = 3 eV on Cu and 1.7 eV on Mn)", "starting_structure": "a calculated one from the Alexandria database"}, "ground_state": {"method": "r²SCAN+U", "program": "dft", "energy_above_hull_meV_per_atom": 74, "magnetic_order": "antiferromagnetic"}, "notes_on_the_results": {"notes": ["It isn't an altermagnet, since a translation takes one spin's atoms to the other's, which makes the two spins' bands the same at every k-point. None of the orders that were searched is one."]}}